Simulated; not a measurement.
{"film": "amorphous Ga–Zn oxide (Ga:Zn = 2:1)", "defect": "an oxygen vacancy", "method": "Plane-wave PAW DFT in VASP 6.6.1, with the potentials In_d, Ga_d_GW, Zn, O and H, at 450 eV, in a periodic amorphous cell of about 72 metal atoms, made self-consistent at the one k-point (¼, ¼, ¼). Each run begins with a rough one in PBEsol, which in a charged cell gives a BRMIX warning, as it starts from neutral atoms. Every run is a single point at a structure that r²SCAN relaxed in our DFT code, in a cell that a learned potential had quenched. A defect's structure is a minimum from a search about one site. It needn't be the lowest there, nor its charge the stable one. The cell has one defect for about 100 O, and a uniform background cancels any charge. Its O are matched to the perfect film's by the least movement, which also names any vacant site, and a distance from the defect is from the nearest of that site and its H. The O K edge is the absorption of X-rays by one O's 1s electron, in the dipole approximation, as the mean of three polarisations. The cell is made self-consistent, without spin, with a whole 1s electron or half of one taken from that O and from the cell, in the meta-GGA r²SCAN or LAK. With that density held, the empty levels are found at four special k-points. A line's energy is its level, plus the cost in total energy of the whole hole in the same functional, plus one constant for each method, which puts crystalline ZnO's highest peak at 537.6 eV, the median of seven published spectra, which span 1.1 eV. Lines are Gaussians, 1 eV wide at half height, and there are no vibrations or excitations of a second electron. Everything is for 528 to 548 eV. The edge is where the cross-section first reaches 0.25 Mb, the mean energy is weighted by it, and a peak is a maximum that stands out by 3% of the highest. An initial-state shift is the depth of r²SCAN's 1s level with no hole, less the mean in the perfect cell. For that, the levels of the half of the atoms that lie furthest from the defect are aligned with the perfect cell's. The O is the hydroxyl's, or at a vacancy the one within 4 Å whose level the vacancy changes most, up or down. It's compared with the O at the same site of the perfect film. A film's spectrum would be the mean over all its O. In, Ga and Zn count as bonded to O within 2.65, 2.35 and 2.5 Å, and to H within 2.45, 2.2 and 2.25, and H to O within 1.3.", "film's_making": "The film is modelled by 8 cubic, periodic and stoichiometric cells of 168 atoms, with no surface and no hydrogen of their own. A learned potential cooled each from a melt, at 10 K/ps from 1,900 to 700 K, at no pressure. r²SCAN relaxed the cells to zero pressure, though a cube keeps a shear stress of about 1 GPa, and aged them: it put a vacancy (neutral, and +2) or a proton at each O, or a hydride beside each metal atom, relaxed, undid that and relaxed again, and kept any form that was over 0.04 eV lower with no O–O or metal–metal bond. A wider search can still find lower ones. A sputtered or ALD film isn't made so, and its structure may differ.", "known_errors": "At three sites in r²SCAN with a whole hole, a 3×3×3 mesh in place of the four k-points changed the cross-section by 1% on average, and moved the edge and peaks by at most 0.1 eV, though a faint peak can come or go. No larger cell was tried, and no second code has repeated a spectrum.", "lab_check": "Six measured peaks of crystalline β-Ga₂O₃, In₂O₃ and Mg(OH)₂ were compared with our nearest ones. On the scale that we had fixed beforehand, from the highest peaks of ZnO and MgO, r²SCAN's with a whole hole were 1.0 eV off on average, or 30% of the peaks' spacing, which misses our bar of 15%. That matched different peaks of MgO, so after seeing the spectra we set the scale here on ZnO alone. On it the miss is 0.5 eV (15%) with a whole hole in either functional, which is no fresh test. Half a hole does as well on the oxides, but gives no separate first peak in the hydroxide. The heights weren't checked, and we found no measured spectrum of a film like these or of a defect.", "series": "O K edges: oxygen vacancies in amorphous Ga–Zn oxide (Ga:Zn = 2:1)", "cell": {"name": "cell 8, site 148", "atoms_with_no_defect": "Ga48 Zn24 O96", "side_Å": 12.94, "film's_density_g/cm³": 5.08}, "charge": "0", "metals_about_the_vacant_site_in_the_perfect_film": "Ga2Zn", "atoms_within_4_Å_of_the_defect_or_described_below,_by_their_numbers_in_this_cell,_xyz_in_Å": "the vacant site: 0.00 0.00 0.00; Ga 32: 0.10 0.47 1.52; Zn 49: 1.53 -0.86 0.02; O 78: 0.95 -0.71 -1.86; Ga 31: -0.66 0.14 -2.17; O 94: -2.22 0.37 -1.12; Ga 40: -2.37 -0.82 0.31; O 163: -1.63 -0.36 1.93; O 81: 1.12 -2.57 0.77; O 115: -0.23 2.40 1.80; O 124: -1.95 -2.48 -0.45; O 140: 1.35 0.33 2.96; O 158: -0.04 3.26 -0.69; Zn 57: -0.37 -3.42 -0.11; O 112: 3.39 -0.45 0.44; Zn 62: 2.91 0.85 1.83; O 141: -0.60 1.68 -3.12; Ga 28: 1.10 3.35 0.81; Zn 54: -1.68 3.30 0.27; Ga 16: 0.58 -2.16 -2.98; O 166: 2.70 2.46 0.77; O 130: -1.06 -1.31 -3.34", "O": "atom 94", "is": "the most changed O within 4 Å", "neighbours_(and_how_many_O_each_metal_has)": "Ga at 1.87 Å (4 O), Ga at 1.90 Å (4 O), Ga at 1.91 Å (4 O)", "from_the_defect_Å": 2.51, "in_the_perfect_film": "Ga at 1.84 Å (4 O), Ga at 1.85 Å (4 O), Ga at 2.00 Å (5 O)", "moved_from_there_Å": 0.09, "initial-state_shift_in_r²SCAN_eV": 0.94, "of_which_the_change_from_the_perfect_film_eV": 0.9, "absorption_in_the_perfect_film": {"cross-section_in_Mb_at_every_0.5_eV_from_528_eV": {"r²SCAN, whole hole": "0.00 0.00 0.00 0.00 0.00 0.00 0.00 0.01 0.04 0.12 0.29 0.58 0.94 1.19 1.23 1.03 0.81 0.77 0.83 0.84 0.86 0.94 0.89 0.74 0.68 0.62 0.53 0.50 0.47 0.40 0.33 0.32 0.35 0.34 0.31 0.32 0.34 0.36 0.41 0.40 0.36", "r²SCAN, half a hole": "0.00 0.00 0.00 0.00 0.00 0.00 0.01 0.02 0.06 0.14 0.26 0.44 0.62 0.87 1.10 1.10 0.93 0.88 0.90 0.92 1.06 1.19 1.09 0.98 0.93 0.83 0.75 0.72 0.65 0.53 0.47 0.48 0.45 0.40 0.38 0.38 0.39 0.45 0.46 0.42 0.42", "LAK, whole hole": "0.00 0.00 0.00 0.00 0.00 0.00 0.00 0.01 0.05 0.14 0.32 0.60 0.90 1.13 1.20 1.01 0.79 0.78 0.84 0.83 0.84 0.89 0.81 0.68 0.65 0.59 0.51 0.48 0.45 0.39 0.34 0.34 0.36 0.34 0.31 0.32 0.34 0.37 0.42 0.39 0.36"}, "peaks_in_eV_(and_Mb)": {"r²SCAN, whole hole": "534.8 (1.25), 538.6 (0.95), 547.2 (0.42)", "r²SCAN, half a hole": "535.2 (1.14), 538.5 (1.19), 546.8 (0.47)", "LAK, whole hole": "534.9 (1.20), 538.5 (0.89), 547.0 (0.42)"}, "edge_eV": {"r²SCAN, whole hole": 532.91, "r²SCAN, half a hole": 532.95, "LAK, whole hole": 532.84}, "mean_energy_eV": {"r²SCAN, whole hole": 538.89, "r²SCAN, half a hole": 539.36, "LAK, whole hole": 538.88}}, "absorption_with_the_defect": {"cross-section_in_Mb_at_every_0.5_eV_from_528_eV": {"r²SCAN, whole hole": "0.00 0.00 0.00 0.00 0.00 0.00 0.00 0.00 0.01 0.05 0.17 0.46 1.01 1.47 1.43 1.08 0.93 0.99 0.94 0.87 0.84 0.78 0.78 0.76 0.62 0.50 0.46 0.43 0.39 0.38 0.36 0.31 0.28 0.29 0.28 0.27 0.27 0.28 0.30 0.36 0.41", "r²SCAN, half a hole": "0.00 0.00 0.00 0.00 0.00 0.00 0.00 0.00 0.02 0.08 0.20 0.41 0.70 0.99 1.21 1.16 1.07 1.13 1.18 1.14 1.07 1.04 1.08 1.03 0.84 0.71 0.64 0.57 0.53 0.51 0.46 0.40 0.39 0.37 0.33 0.32 0.31 0.31 0.36 0.44 0.43", "LAK, whole hole": "0.00 0.00 0.00 0.00 0.00 0.00 0.00 0.00 0.01 0.06 0.19 0.49 1.02 1.42 1.36 1.04 0.91 0.97 0.94 0.88 0.82 0.74 0.73 0.70 0.58 0.49 0.45 0.41 0.38 0.36 0.33 0.30 0.28 0.30 0.29 0.28 0.27 0.27 0.30 0.37 0.41"}, "peaks_in_eV_(and_Mb)": {"r²SCAN, whole hole": "534.7 (1.52), 536.5 (0.99)", "r²SCAN, half a hole": "535.1 (1.23), 537.0 (1.18), 539.1 (1.09)", "LAK, whole hole": "534.7 (1.45), 536.6 (0.98)"}, "edge_eV": {"r²SCAN, whole hole": 533.18, "r²SCAN, half a hole": 533.13, "LAK, whole hole": 533.14}, "mean_energy_eV": {"r²SCAN, whole hole": 538.57, "r²SCAN, half a hole": 539.03, "LAK, whole hole": 538.57}}, "change_from_the_perfect_film_eV": {"edge": {"r²SCAN, whole hole": 0.27, "r²SCAN, half a hole": 0.18, "LAK, whole hole": 0.3}, "mean energy": {"r²SCAN, whole hole": -0.31, "r²SCAN, half a hole": -0.33, "LAK, whole hole": -0.31}}, "run_times": ["r²SCAN ground state, with core levels and field gradients, in VASP, 2 runs (167 to 168 atoms): 382 to 736 s each on 16 vCPUs (AMD EPYC, Intel Xeon).", "r²SCAN single point with a core hole, and its absorption at that density, in VASP, 2 runs (167 to 168 atoms): 2,069 to 2,345 s each on 16 vCPUs (AMD EPYC, Intel Xeon).", "r²SCAN single point with half a core hole, and its absorption at that density, in VASP, 2 runs (167 to 168 atoms): 2,025 to 2,039 s each on 16 vCPUs (AMD EPYC).", "LAK single point with a core hole, and its absorption at that density, in VASP, 2 runs (167 to 168 atoms): 2,276 to 2,404 s each on 16 vCPUs (AMD EPYC, Intel Xeon).", "LAK ground state, with core levels and field gradients, in VASP, 2 runs (167 to 168 atoms): 604 to 845 s each on 16 vCPUs (AMD EPYC, Intel Xeon)."]}